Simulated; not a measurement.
{"formula": "BaBeTiO4", "space_group": "Cm", "property": "relaxed structure and formation energy", "method": {"name": "r²SCAN", "program": "dft", "known_error": "On oxides and halides in our tests, it missed measured formation enthalpies by 0.07 eV per atom and volumes by 1% on average. Its competing phases and elements may have used any of our builds. Put on one zero, their energies agreed within 0.13 meV per atom in nine of ten, but about one magnetic run in fifty ended in another state."}, "notes": ["A learned potential took the relaxation's first steps, and DFT finished it. No distortion of lower symmetry was looked for, except any that an order of spins or orbitals brings, so the crystal may be unstable against one.", "The hull is built from a list of measured and predicted phases of these elements, in the same method. Most of those were relaxed by a learned potential and then loosely by DFT, which in a few left the potential's cell as it was.", "In our tests the cohesive energies of 22 transition metals missed by 0.4 eV per atom on average, and a compound carries its elements' errors in proportion.", "A label such as O1 counts that element's sites, in the structure's order.", "The formation energy is relative to bcc Ba, hcp Be, ω-Ti (lower in r²SCAN than its usual form) and O₂ molecules.", "Our list of phases has no other structure of this formula, so none was compared.", "In a wide-gap oxide of Ti, V, Nb, Ta, Mo or W, the gap in r²SCAN is typically 0 to 15% below the measured edge of absorption, by our tests."], "structure": {"cell": {"a": 9.086, "b": 5.501, "c": 5.176, "beta": 124.41}, "sites": [["Ba", "2a", 0, 0, 0], ["Be", "2a", 0.274, 0, 0.765], ["Ti", "2a", 0.5206, 0, 0.5126], ["O", "2a", 0.3211, 0, 0.1186], ["O", "2a", 0.4631, 0, 0.7948], ["O", "4b", 0.1564, 0.2371, 0.5749]], "relaxed_in": "r²SCAN", "before_relaxation": {"source": "a calculated one, made by putting other elements into a structure from the Materials Project or the Crystallography Open Database and relaxing it with the learned potential PET-OMat", "space_group": "Cm", "cell": {"a": 9.172, "b": 5.542, "c": 5.249, "beta": 124.28}, "sites": [["Ba", "2a", 0, 0, 0], ["Be", "2a", 0.2724, 0, 0.7598], ["Ti", "2a", 0.5188, 0, 0.5065], ["O", "2a", 0.3211, 0, 0.1131], ["O", "2a", 0.46, 0, 0.7856], ["O", "4b", 0.1548, 0.237, 0.5713]]}}, "values": {"formation_energy_eV_per_atom": -3.214, "energy_above_hull_meV_per_atom": 72, "cohesive_energy_eV_per_atom": 6.34, "band_gap_eV": 4.84, "gap_is_direct": false, "least_direct_gap_eV": 4.87, "density_g_per_cm3": 4.02, "volume_Å3_per_atom": 15.24, "magnetic_order": "none", "dimensions_of_bonding": 3, "is_polar": true, "nearest_neighbours_Å": {"Be–O": 1.62, "Ti–O": 1.81, "Ba–O": 2.62}, "neighbours": {"Ba": "7 O at 2.62 to 2.99 Å [4 more O at 3.42 to 3.48 Å]", "Be": "4 O (2 at 1.62, 1 at 1.63 and 1 at 1.64 Å) [BeO₄ tetrahedron]", "Ti": "4 O at 1.81 Å [TiO₄ tetrahedron]", "O1": "1 Be at 1.63 Å, 1 Ti at 1.81 Å and 1 Ba at 2.62 Å", "O2": "1 Be at 1.64 Å, 1 Ti at 1.81 Å and 2 Ba at 2.90 Å", "O3": "1 Be at 1.62 Å, 1 Ti at 1.81 Å and 2 Ba at 2.79 and 2.99 Å"}, "shortest_distances_of_other_pairs_Å": {"Be–Ti": 3.17, "Ba–Be": 3.23, "Ba–Ti": 3.59}, "lowest_mixture_of_other_formulas": [{"formula": "BaTiO3", "space_group": "R3m", "share_of_atoms": 0.714, "formation_energy_eV_per_atom": -3.408, "structure_is_from": "the Materials Project"}, {"formula": "BeO", "space_group": "P6_3mc", "share_of_atoms": 0.286, "formation_energy_eV_per_atom": -2.978, "structure_is_from": "the Materials Project"}], "energy_above_that_mixture_meV_per_atom": 72}, "notes_on_the_results": {"notes": ["Through its 7 O, Ba shares edges with 3 Be and 1 Ti, and corners with 6 Ba, 1 Be and 5 Ti. Through its 4 O, Be shares edges with 3 Ba, and corners with 1 Ba and 4 Ti. Through its 4 O, Ti shares an edge with 1 Ba, and corners with 5 Ba and 4 Be.", "No moments survive from a start with parallel spins.", "The band gap is indirect, from the zone-boundary point k = (0, 0, 0.5) to Γ. The least direct gap lies at the zone-boundary point k = (0, 0, 0.5). Here k is in the reciprocal axes of the conventional cell."]}, "run_times": {"relaxation_and_ground_state": ["r²SCAN single point, 2 runs (7 atoms): 9 s (7×7×7 k-mesh) and 10 s (96 k-points, spin-polarised) on 4 vCPUs (AMD EPYC).", "r²SCAN relaxation (7 atoms, 96 k-points, 5 steps): 10 s on 4 vCPUs (Intel Xeon Platinum 8488C).", "r²SCAN single point with band energies, 2 runs (7 atoms, 96 k-points): 5 s (bands at 10 k-points) and 20 s (bands at 151 k-points) on 4 vCPUs.", "Together these used 3.6 vCPU-minutes."]}}